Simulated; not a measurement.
{"formula": "Ca3Au4Al2", "space_group": "C2/m", "property": "relaxed structure and formation energy", "method": {"name": "r²SCAN", "program": "our DFT code", "known_error": "On alloys and other crystals with few anions or none in our tests, it missed measured formation enthalpies by 0.05 eV per atom and volumes by 1.5% on average. Its competing phases and elements may have used any of our builds. Put on one zero, their energies agreed within 0.13 meV per atom in nine of ten, but about one magnetic run in fifty ended in another state."}, "notes": ["A learned potential took the relaxation's first steps, and DFT finished it. No distortion of lower symmetry was looked for, except any that an order of spins or orbitals brings, so the crystal may be unstable against one.", "The values with spin–orbit coupling rest on a further run, with no atom moved. All the others leave it out. In our tests on six compounds, our DFT code and VASP differed by 0.01 eV per atom on average in the coupling's effect on the formation energy.", "The hull is built from a list of measured and predicted phases of these elements, in the same method. Most of those were relaxed by a learned potential and then loosely by DFT, which in a few left the potential's cell as it was.", "In our tests the cohesive energies of 22 transition metals missed by 0.4 eV per atom on average, and a compound carries its elements' errors in proportion.", "The states at the Fermi level are averaged over about 0.1 eV.", "A label such as Ca1 counts that element's sites, in the structure's order.", "The formation energy is relative to fcc Ca, fcc Au and fcc Al.", "Our list of phases has no other structure of this formula, so none was compared."], "structure": {"cell": {"a": 11.108, "b": 4.489, "c": 8.715, "beta": 113.47}, "sites": [["Ca", "2a", 0, 0, 0], ["Ca", "4i", 0.3678, 0, 0.3036], ["Au", "4i", 0.0924, 0, 0.4153], ["Au", "4i", 0.2809, 0, 0.9196], ["Al", "4i", 0.332, 0, 0.6584]], "relaxed_in": "r²SCAN", "before_relaxation": {"source": "a calculated one from the Alexandria database", "space_group": "C2/m", "cell": {"a": 11.244, "b": 4.487, "c": 8.834, "beta": 113.6}, "sites": [["Ca", "2a", 0, 0, 0], ["Ca", "4i", 0.3677, 0, 0.3025], ["Au", "4i", 0.0924, 0, 0.4171], ["Au", "4i", 0.2827, 0, 0.9201], ["Al", "4i", 0.3318, 0, 0.66]]}}, "values": {"formation_energy_eV_per_atom": -0.769, "energy_above_hull_meV_per_atom": 6, "cohesive_energy_eV_per_atom": 3.78, "band_gap_eV": 0.0, "states_at_fermi_level_per_eV_per_atom": 0.5, "unenhanced_sommerfeld_coefficient_mJ_per_K2_per_mol_of_atoms": 1.18, "density_g_per_cm3": 8.02, "volume_Å3_per_atom": 22.14, "magnetic_order": "none", "formation_energy_with_spin_orbit_eV_per_atom": -0.79, "band_gap_with_spin_orbit_eV": 0.0, "states_at_fermi_level_with_spin_orbit_per_eV_per_atom": 0.49, "dimensions_of_bonding": 3, "is_polar": false, "nearest_neighbours_Å": {"Au–Al": 2.56, "Ca–Au": 3.0}, "neighbours": {"Ca1": "8 Au (4 at 3.18, 2 at 3.35 and 2 at 3.46 Å) and 4 Al at 3.60 Å", "Ca2": "8 Au at 3.00 to 3.56 Å, 4 Al (1 at 3.22, 2 at 3.26 and 1 at 3.27 Å) and 1 Ca at 3.51 Å", "Au1": "3 Al (2 at 2.57 and 1 at 2.66 Å), 1 Au at 2.97 Å and 6 Ca at 3.21 to 3.56 Å", "Au2": "1 Al at 2.56 Å, 2 Au at 2.87 Å and 6 Ca at 3.00 to 3.46 Å", "Al": "4 Au (1 at 2.56, 2 at 2.57 and 1 at 2.66 Å), 6 Ca at 3.22 to 3.60 Å and 2 Al at 3.46 Å"}, "lowest_mixture_of_other_formulas": [{"formula": "Ca2Au3Al2", "space_group": "Cmcm", "share_of_atoms": 0.778, "formation_energy_eV_per_atom": -0.752, "structure_is_by_analogy": true}, {"formula": "CaAu", "space_group": "P2_1/m", "share_of_atoms": 0.222, "formation_energy_eV_per_atom": -0.853, "structure_is_by_analogy": true}], "energy_above_that_mixture_meV_per_atom": 6}, "notes_on_the_results": {"notes": ["The relaxed crystal is itself among the listed phases, one from Alexandria.", "No lower state came from starting with parallel spins."]}, "run_times": {"relaxation_and_ground_state": ["The learned potential PET-MAD, first guess at the structure, which DFT may not use (9 atoms): 18 s on 4 vCPUs (AMD EPYC).", "Our DFT code, r²SCAN single point, 2 runs (9 atoms): 8 s (192 k-points, light settings) and 15 s (50 k-points, spin-polarised) on 4 vCPUs (AMD EPYC).", "Our DFT code, r²SCAN single point, 3 runs (9 atoms): from 9 s (192 k-points, spin-polarised, light settings) to 11 s (480 k-points) on 16 vCPUs (AMD EPYC), summing to 29 s.", "Our DFT code, r²SCAN relaxation (9 atoms, 192 k-points, 5 steps): 12 s on 16 vCPUs (AMD EPYC).", "Our DFT code, r²SCAN single point with band energies (9 atoms, 240 k-points, bands at 314 k-points): 20 s on 16 vCPUs (AMD EPYC).", "Our DFT code, r²SCAN single point with density of states (9 atoms, 108 k-points, 864-point k-mesh for the density of states): 13 s on 16 vCPUs (AMD EPYC).", "Our DFT code, r²SCAN+SOC single point with density of states (9 atoms, 108 k-points, 864-point k-mesh for the density of states): 35 s on 16 vCPUs (AMD EPYC).", "Together these used 32 vCPU-minutes."]}}